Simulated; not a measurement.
{"material": "amorphous Si₇₀Mg₃₀ oxynitride with 60% N", "nominal_atomic_percent": {"Mg": 13.0, "N": 34.0, "O": 22.67, "Si": 30.33}, "how_its_cells_were_made": "The learned potential PET-MAD-S 1.6 cooled 6 melts of about 100 atoms (starting temperature 3800 to 4200 K) at 84 to 93 K/ps, with its pressure corrected to DFT's, to 45% of their starting temperature, and then to 300 K in a few ps. VASP, in r²SCAN+rVV10 without spin, then relaxed each glass's atoms and volume at 0 K. Springs kept the hot anions from pairing. So fast a quench leaves more disorder than a real glass has, and the composition may really crystallise or unmix.", "cell": "Number 6 of 6. One cell's values scatter about the glass's.", "atoms_in_the_cell": {"Mg": 13, "N": 34, "O": 22, "Si": 30}, "structure": {"method": "A learned potential's quench, last relaxed in r²SCAN+rVV10 by our DFT code.", "cubic_cell_side_angstrom": 10.575, "positions_angstrom": {"Mg": [[2.17, 8.22, 1.4], [4.06, 4.61, 6.23], [8.17, 10.44, 2.76], [8.87, 2.47, 0.99], [2.59, 9.85, 4.61], [10.36, 6.1, 0.83], [4.43, 3.33, 9.04], [8.18, 9.72, 10.07], [7.47, 7.83, 2.19], [7.47, 3.98, 7.49], [2.75, 1.29, 7.21], [2.95, 0.12, 10.1], [5.18, 5.82, 1.19]], "N": [[0.37, 3.27, 8.62], [6.68, 5.98, 2.71], [5.44, 0.42, 6.57], [8.73, 7.45, 6.03], [4.51, 2.47, 2.24], [6.16, 10.4, 9.33], [5.1, 4.21, 4.47], [6.38, 1.52, 0.53], [6.83, 2.83, 6.03], [9.89, 9.84, 5.85], [4.16, 0.42, 4.05], [1.27, 6.21, 2.24], [9.95, 5.51, 4.27], [8.06, 6.4, 0.53], [1.45, 1.07, 5.37], [0.57, 1.93, 0.09], [3.51, 6.65, 0.43], [6.03, 8.41, 7.28], [6.18, 2.55, 8.49], [2.34, 6.96, 8.52], [8.63, 1.39, 9.68], [3.55, 9.8, 8.3], [4.88, 6.68, 5.0], [0.88, 8.68, 7.9], [2.11, 4.62, 10.43], [3.35, 8.37, 6.03], [0.03, 0.68, 7.79], [4.23, 10.45, 1.11], [7.09, 0.85, 4.14], [9.44, 4.45, 1.77], [10.15, 6.11, 9.07], [9.3, 4.64, 6.77], [8.73, 8.96, 8.34], [7.1, 9.52, 1.22]], "O": [[2.15, 6.05, 4.82], [8.69, 8.69, 3.51], [4.1, 2.74, 6.93], [7.47, 6.54, 8.33], [9.32, 1.87, 5.55], [8.49, 4.36, 9.23], [4.08, 5.1, 8.35], [2.82, 2.12, 9.3], [3.63, 4.91, 2.38], [2.94, 8.21, 3.4], [5.86, 9.08, 4.7], [1.49, 10.08, 0.81], [0.41, 7.91, 4.38], [0.66, 7.75, 0.06], [8.33, 3.31, 3.82], [9.81, 0.77, 2.0], [7.28, 5.5, 5.34], [5.06, 4.09, 0.16], [7.12, 3.67, 1.46], [1.95, 1.22, 2.6], [0.34, 2.98, 3.54], [2.76, 3.17, 4.24]], "Si": [[10.08, 9.58, 7.56], [10.18, 1.72, 9.09], [3.26, 7.24, 4.65], [9.96, 4.58, 8.25], [3.17, 5.86, 9.48], [7.85, 5.13, 1.7], [0.76, 7.4, 9.06], [0.79, 6.39, 3.86], [6.05, 5.54, 4.27], [8.88, 5.76, 5.63], [9.7, 4.04, 3.39], [2.61, 8.47, 7.66], [5.29, 9.89, 7.92], [0.73, 0.78, 1.38], [4.05, 3.66, 3.38], [5.18, 8.15, 5.83], [8.44, 6.01, 9.52], [7.74, 7.92, 7.43], [9.5, 8.5, 4.89], [1.59, 2.11, 4.03], [10.44, 0.86, 6.03], [5.69, 2.93, 1.1], [2.52, 5.52, 1.33], [6.92, 1.45, 9.47], [5.85, 10.43, 0.58], [5.66, 2.1, 6.91], [1.57, 3.09, 9.86], [4.0, 0.86, 2.47], [5.69, 0.16, 4.79], [7.81, 2.17, 4.9]]}}, "density": {"method": "The volume that VASP's r²SCAN+rVV10 gave after the learned potential's quench.", "known_error": "It was 4% from the measured density (root mean square) in 45 oxide glasses and dense films.", "g_per_cm3": 2.79}, "thermal_conductivity": {"method": "Calculated by the harmonic theory of Allen and Feldman, in r²SCAN+rVV10 without spin, by our plane-wave PAW DFT code. That relaxed the cell's atoms again at its volume, to 0.003 eV/Å, and found its force constants by perturbation theory, at 500 eV and Γ. They were interpolated to 4×4×4 wavevectors, with the long-ranged forces of the Born charges. A mode's diffusivity sums its couplings to the others by the heat flux, and we gave that sum's delta function a Gaussian's standard deviation of 1.6 meV, which is four spacings of the lower half of the modes. The modes have Bose–Einstein statistics, and the structure is frozen at every temperature. Anharmonicity, the long free paths of sound waves, any electrons' heat and a film's interfaces are left out.", "known_error": "It usually reads low, and it failed its check on films. For about 55 bulk oxide glasses at room temperature, it gave a median 0.8 of the measured value, and 0.65 to 1.1 for eight in ten. About a quarter of those were measured as diffusivities, which we multiplied by our own heat capacities. For 19 oxide and nitride films the median was 0.8 too, but that range was 0.5 to 1.6, and it predicted the changes between one laboratory's films no better than assuming none. In–Zn and In–Ga–Zn oxides read 0.45 to 0.75, and no oxide of Hf or Zr could be checked. Other temperatures are nearly unchecked, and the cold values can be much lower still, as Si₃N₄'s was at 100 K.", "at_300_k_w_per_m_k": 1.22, "along_x_y_and_z_at_300_k_w_per_m_k": [1.28, 1.19, 1.19], "by_temperature_w_per_m_k": {"100 K": 0.499, "150 K": 0.775, "200 K": 0.975, "250 K": 1.12, "300 K": 1.22, "400 K": 1.36, "500 K": 1.44, "600 K": 1.49}}, "dielectric_response": {"method": "Perturbation theory in r²SCAN+rVV10 by our DFT code, on a shifted 2×2×2 mesh, with the ions' part from the harmonic modes at Γ. One soft mode can dominate that part in a cell.", "known_error": "These weren't themselves checked against measurements. In 356 oxide cells both constants were a median 2% above those of a method in VASP, whose static constant erred by about 25% against measured oxides. That one was 1.6 to 1.8 times too high for five of nine films with much La or Zr, and only 0.4 to 0.6 of the four highest measured constants, those of Nb₂O₅, SrTa₂O₆, LaLuO₃ and a bismuth borate.", "electronic_dielectric_constant": 3.34, "static_dielectric_constant": 8.43, "mean_born_charges_e": {"Mg": 2.05, "N": -2.27, "O": -1.94, "Si": 3.11}}, "run_times": ["r²SCAN+rVV10 relaxation, perturbation theory with a field and Allen–Feldman sums in our DFT code (99 atoms): 410 s on 16 vCPUs (AMD EPYC)."]}